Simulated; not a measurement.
{"formula": "TiMnGa5", "space_group": "P4/mmm", "property": "magnetic ground state among collinear orders", "method": {"name": "r²SCAN", "program": "dft", "known_error": "On metals of V to Ni other than oxides and halides in our tests, it told rightly whether a magnet has a net moment or is an antiferromagnet in 82 of 96, made strong magnets' net moments 14% too large on average, and gave moments to 13 of 22 that have no magnetic order. Its competing phases and elements may have used any of our builds. Put on one zero, their energies agreed within 0.13 meV per atom in nine of ten, but about one magnetic run in fifty ended in another state."}, "notes": ["The moments are spins alone, and a site's is that within a sphere whose radius is about 0.4 of its atom's shortest bond.", "A label such as Ga2 counts that element's sites, in the structure's order.", "Plain r²SCAN's moments in the antiferromagnetic metals that we tested were about right where the measured ones are large, but 1 to 2 μB too high where those are about 2 μB or less. Plain r²SCAN also gives moments, small or large, to many metals that have no magnetic order."], "caution": "Some of these results are doubtful; see the notes after them.", "values": {"magnetic_order": "antiferromagnetic", "kind_of_order_is_decided_in_this_method": false, "net_moment_μB_per_formula_unit": 0.0, "site_moments_μB": {"Mn": [2.73, -2.73], "Ga2": [0.04, -0.04]}, "list_of_orders": [{"order": "the ground state's order (spins opposed in none of the Mn–Mn pairs at 3.98 Å and all at 6.90 Å)", "energy_meV_per_magnetic_atom": -11.8}, {"order": "spins opposed in none of the Mn–Mn pairs at 3.98 Å and half at 6.90 Å", "energy_meV_per_magnetic_atom": -7.2}, {"order": "parallel spins", "energy_meV_per_magnetic_atom": 0}, {"order": "spins opposed in half of the Mn–Mn pairs at 3.98 Å and all at 6.90 Å", "energy_meV_per_magnetic_atom": 44}, {"order": "spins opposed in all of the Mn–Mn pairs at 3.98 Å and all at 6.90 Å", "energy_meV_per_magnetic_atom": 52}]}, "structure": {"cell": {"a": 3.977, "c": 6.928}, "sites": [["Ti", "1a", 0, 0, 0], ["Mn", "1b", 0, 0, 0.5], ["Ga", "1c", 0.5, 0.5, 0], ["Ga", "4i", 0, 0.5, 0.2848]], "relaxed_in": "r²SCAN", "starting_structure": "a calculated one from the Alexandria database"}, "ground_state": {"method": "r²SCAN", "program": "dft", "energy_above_hull_meV_per_atom": 63}, "notes_on_the_results": {"notes": ["By their coarse meshes of k-points, the list's energies can be several meV off.", "The magnetic order is undecided, since the lowest states are too close to rank with confidence. One of them has a net moment of 2.3 μB per formula unit, and the values are for another. Spins are parallel out to 5.62 Å, and opposed in all of the Mn–Mn pairs at 6.93 Å and in none at 7.95 Å. The spins form alternating (001) layers, 6.9 Å apart.", "This is the lowest state found from 12 collinear starts. The list's distances and energies, per Mn, are from rougher runs with fewer k-points, on the structure relaxed from parallel spins. With the two compared states relaxed and with the full k-points, this state lies 2.9 meV per Mn below parallel spins. The list leaves out further states, from +66 up."]}}